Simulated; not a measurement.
{"material": "amorphous SiO₂/largely crystalline HfO₂ with an oxide layer of 75% Nb and 25% Sc", "family": "dipole layers between amorphous silica and largely crystalline hafnia", "design": {"dopant": "Sc", "codopant": "Nb", "share": 75}, "added_cations_1e14_per_cm2": {"Nb": 5.44, "Sc": 1.81}, "method": "Learned potentials made this structure. NEP89 quenched the two films, and PET-MAD relaxed them, and then, with every mass set to 25 u, melted the middle of the stack at 5000 K, held it at 3200 K for 4.5 ps, cooled it to 1400 K in 9 ps and then to 100 K, and relaxed it. r²SCAN at 500 eV (PAW, Γ point, dipole correction) then relaxed it for up to 12 steps, towards 0.12 eV/Å. Atoms tagged 0 stayed where the potentials put them, and those tagged 2 moved as one body. The undoped stacks' and crystalline oxides' values were calculated beforehand in the DFT code, with the same PAW files. A threshold shift is the vacuum step of a blank, which is the same stack with a layer of HfO₂, less this stack's.", "check_against_measurements": "This method missed its check: for six elements, differences between mean shifts were 0.32 V off, where 0.25 was allowed and predicting no change gives 0.44. That supports a large change's direction, and not its size. The other quantities are unchecked. No measured shift was compared for Nb. Measured with Sc alone, in other stacks: −0.05 V for a whole film of its oxide, with fixed charge taken out (Adachi et al., ECS Transactions 11(4), 157, 2007).", "limits": "There is no silicon channel, gate metal or fixed charge, and the layer was put at the interface by hand. The potentials have no explicit long-range electrostatics. PET-MAD's energies favour large dipoles more than r²SCAN's do, so it probably exaggerates differences between layers. The slab's free faces can set its gap. The melt's height is fixed by an assumed volume for each oxide, which the added thickness mostly repeats.", "note": "This is one small glass. Its step scatters from glass to glass by 0.6 to 1.2 V, depending on the layer, so only the mean of many is a prediction. A state's shares are as the DFT code divides it among the atoms, and another division would give other shares.", "zero_of_the_shifts": "The blank only adds HfO₂ to HfO₂, which should shift nothing, yet its vacuum step lies 0.26 ± 0.05 V from that of the stack with no layer, for an unknown cause. So the zero of these shifts is unsure by about that much, and those from the blank were mostly more negative than the measured ones. This layer's mean shift is negative from the blank and positive from the stack with no layer, so the calculation doesn't show which way it moves a threshold.", "threshold_shift_of_all_cells_V": {"mean": -0.205, "standard_error": 0.066, "cells": 126, "mean_from_the_stack_with_no_layer": 0.056}, "r2SCAN": {"vacuum_step_hafnia_less_silica_eV": -1.021, "slab_gap_eV": 3.241, "highest_filled_state_shares": {"O": 0.96, "Si": 0.0, "Hf": 0.03, "Nb": 0.01, "Sc": 0.0}, "lowest_empty_state_shares": {"O": 0.31, "Si": 0.0, "Hf": 0.06, "Nb": 0.59, "Sc": 0.04}, "threshold_shift_V": -0.274, "largest_force_left_eV_per_angstrom": 0.179, "dopants": {"Nb": {"effective_coordination_number": 5.05, "oxygen_bond_angstrom": 1.943, "share_of_its_oxygens_on_Si": 0.27, "share_of_its_oxygens_on_Hf": 0.63}, "Sc": {"effective_coordination_number": 5.16, "oxygen_bond_angstrom": 2.074, "share_of_its_oxygens_on_Si": 0.42, "share_of_its_oxygens_on_Hf": 0.42}}, "Si_O_Si_bridges": 41, "oxygens_on_one_Si": 14, "O_O_bonds": 0}, "structure_from_the_learned_potentials": {"cell_angstrom": [10.5, 10.5, 29.0], "elements": "O O Si O O O O Si O O O Si O O O Si O Si Si O O O O O O O Si O Si Si O O O Si O O Si O Si O Si O O O O Si O O Si O Si O O O O Si O O Si O O Si Si O O Si Si O Si Si O O O O Hf O O O O O O O O O Hf Hf O Hf Hf O O Hf O Hf O O O Hf O Hf Hf O O O O O O Hf Hf O O O Hf Hf O O Hf O Hf O O Hf O O O Hf O O O O Hf Hf O Hf O O O Hf O O O O Hf Hf Nb Nb Sc O Nb O O O O O O O O Nb O O Nb O O O O O O Sc Nb O", "tags": "10001001100001100100101100100110101011111001100111110011100001001111001122121112221222121112211211212121222122111212121122221221111222112111212111111111111111111111111111", "positions_angstrom": [[6.313, 9.049, 9.732], [10.329, 9.98, 5.29], [3.38, 1.358, 5.994], [6.757, 5.049, 8.187], [0.991, 9.192, 9.623], [6.169, 8.656, 5.49], [4.841, 9.188, 7.672], [2.381, 8.696, 10.371], [2.904, 5.873, 12.26], [3.032, 5.545, 5.065], [8.821, 7.913, 5.366], [7.364, 7.682, 6.034], [7.902, 3.769, 6.218], [8.254, 7.391, 10.266], [3.242, 2.192, 10.267], [0.332, 0.782, 6.109], [10.494, 8.426, 7.399], [4.21, 2.085, 8.984], [10.331, 9.633, 8.488], [9.469, 2.91, 8.214], [9.314, 3.728, 10.736], [4.723, 3.605, 8.814], [5.118, 5.558, 10.398], [5.341, 0.93, 9.232], [10.488, 4.592, 6.51], [1.016, 7.548, 5.1], [10.313, 3.369, 9.508], [3.54, 8.05, 5.728], [9.413, 3.357, 6.654], [4.038, 6.454, 11.215], [7.633, 3.797, 12.803], [0.295, 0.471, 7.712], [8.038, 1.477, 11.689], [10.304, 8.426, 5.768], [3.143, 7.257, 10.1], [1.853, 0.997, 5.673], [6.49, 10.004, 14.985], [4.994, 7.283, 12.256], [1.878, 2.048, 11.086], [8.412, 4.562, 15.434], [8.65, 0.542, 12.878], [9.912, 2.078, 5.786], [6.963, 6.157, 5.73], [6.779, 3.481, 10.361], [0.795, 4.59, 8.997], [3.625, 4.202, 5.831], [1.872, 6.428, 7.231], [1.962, 8.546, 11.953], [7.7, 8.426, 9.139], [3.608, 9.705, 9.985], [5.89, 4.484, 9.46], [0.683, 2.1, 9.996], [3.558, 1.579, 7.6], [3.666, 2.724, 5.142], [1.508, 3.189, 12.224], [5.01, 9.835, 9.155], [1.886, 0.74, 12.012], [4.324, 0.111, 5.526], [2.386, 6.914, 5.747], [5.187, 4.408, 6.199], [7.48, 7.823, 7.633], [5.058, 7.452, 13.877], [4.714, 9.126, 6.071], [2.556, 3.998, 7.055], [9.971, 1.938, 20.063], [7.955, 3.1, 11.392], [8.654, 8.259, 16.574], [1.02, 8.468, 14.38], [6.7, 4.818, 6.576], [1.29, 4.928, 7.467], [5.924, 3.451, 15.011], [8.83, 9.634, 9.064], [6.466, 5.794, 23.87], [1.216, 8.548, 22.11], [8.821, 7.453, 12.159], [1.207, 5.82, 21.918], [3.544, 7.459, 14.496], [10.091, 4.588, 20.269], [7.809, 10.32, 18.324], [4.719, 8.55, 22.098], [4.718, 0.575, 21.913], [6.466, 0.544, 23.866], [2.456, 5.5, 17.947], [2.963, 5.796, 23.864], [9.968, 9.668, 22.407], [8.214, 1.831, 23.503], [5.768, 8.893, 14.052], [8.214, 7.08, 23.5], [1.318, 0.942, 19.767], [1.585, 10.225, 18.114], [3.09, 1.966, 19.792], [4.716, 1.833, 23.497], [4.714, 3.299, 22.108], [4.833, 0.902, 19.8], [6.345, 4.689, 20.374], [9.965, 8.233, 23.935], [5.439, 0.622, 15.499], [6.435, 8.791, 18.536], [6.463, 8.235, 23.922], [4.698, 6.044, 19.772], [4.715, 7.085, 23.492], [6.46, 9.877, 20.296], [6.463, 2.985, 23.931], [2.286, 8.03, 16.878], [1.211, 3.296, 22.107], [9.962, 5.791, 23.87], [8.221, 8.545, 22.11], [6.591, 3.475, 18.816], [9.961, 4.415, 22.4], [9.962, 2.983, 23.928], [2.876, 7.269, 19.912], [6.462, 7.235, 19.871], [3.099, 8.792, 18.608], [2.962, 4.416, 22.4], [6.636, 1.916, 20.152], [2.969, 8.235, 23.921], [1.135, 9.562, 16.194], [9.969, 0.543, 23.879], [3.498, 6.198, 16.367], [0.055, 4.952, 17.7], [2.963, 2.984, 23.927], [2.968, 9.668, 22.396], [8.221, 0.569, 21.922], [4.716, 5.82, 21.915], [9.753, 9.446, 16.578], [1.214, 1.832, 23.499], [2.97, 0.544, 23.864], [0.556, 3.452, 14.994], [3.272, 2.321, 14.077], [4.736, 9.969, 18.329], [3.205, 3.448, 18.212], [6.465, 4.416, 22.402], [8.212, 3.292, 22.107], [1.212, 7.082, 23.499], [4.996, 4.76, 18.292], [9.261, 7.079, 15.694], [8.213, 5.819, 21.918], [1.31, 5.929, 19.689], [3.07, 1.859, 16.789], [4.655, 7.404, 17.922], [1.211, 0.573, 21.918], [2.948, 9.999, 20.288], [6.472, 9.668, 22.396], [8.372, 6.35, 19.771], [1.743, 6.888, 13.448], [9.849, 3.481, 18.713], [10.256, 5.341, 15.814], [10.055, 1.219, 13.32], [1.296, 2.269, 13.906], [7.607, 6.456, 13.213], [5.063, 2.291, 18.178], [9.815, 10.025, 20.259], [3.722, 4.182, 16.175], [8.134, 7.668, 18.022], [3.012, 4.629, 20.224], [1.446, 0.47, 14.788], [0.049, 6.593, 12.622], [7.044, 4.794, 14.32], [7.179, 9.027, 16.159], [8.161, 4.816, 18.53], [4.349, 2.303, 15.565], [7.624, 0.269, 14.094], [10.21, 7.091, 19.723], [8.346, 2.351, 18.278], [1.138, 2.727, 18.451], [1.662, 5.904, 15.052], [5.601, 6.209, 14.837], [0.821, 9.926, 12.994], [8.361, 0.712, 19.82], [9.189, 9.502, 12.443]]}, "structure_after_r2SCAN": {"cell_angstrom": [10.5, 10.5, 29.0], "elements": "O O Si O O O O Si O O O Si O O O Si O Si Si O O O O O O O Si O Si Si O O O Si O O Si O Si O Si O O O O Si O O Si O Si O O O O Si O O Si O O Si Si O O Si Si O Si Si O O O O Hf O O O O O O O O O Hf Hf O Hf Hf O O Hf O Hf O O O Hf O Hf Hf O O O O O O Hf Hf O O O Hf Hf O O Hf O Hf O O Hf O O O Hf O O O O Hf Hf O Hf O O O Hf O O O O Hf Hf Nb Nb Sc O Nb O O O O O O O O Nb O O Nb O O O O O O Sc Nb O", "tags": "10001001100001100100101100100110101011111001100111110011100001001111001122121112221222121112211211212121222122111212121122221221111222112111212111111111111111111111111111", "positions_angstrom": [[6.335, 9.036, 9.725], [10.329, 9.98, 5.29], [3.38, 1.358, 5.994], [6.757, 5.049, 8.187], [0.999, 9.27, 9.593], [6.169, 8.656, 5.49], [4.841, 9.188, 7.672], [2.393, 8.787, 10.289], [2.938, 6.018, 12.171], [3.032, 5.545, 5.065], [8.821, 7.913, 5.366], [7.364, 7.682, 6.034], [7.902, 3.769, 6.218], [8.379, 7.517, 10.338], [3.328, 2.156, 10.228], [0.332, 0.782, 6.109], [10.494, 8.426, 7.399], [4.275, 2.071, 8.945], [10.331, 9.633, 8.488], [9.469, 2.91, 8.214], [9.35, 3.797, 10.69], [4.723, 3.605, 8.814], [5.058, 5.647, 10.284], [5.427, 0.937, 9.163], [10.488, 4.592, 6.51], [1.016, 7.548, 5.1], [10.336, 3.382, 9.48], [3.54, 8.05, 5.728], [9.413, 3.357, 6.654], [4.013, 6.58, 11.071], [7.753, 3.753, 12.819], [0.295, 0.471, 7.712], [8.041, 1.546, 11.408], [10.304, 8.426, 5.768], [3.081, 7.337, 9.96], [1.853, 0.997, 5.673], [6.396, 10.351, 14.662], [4.962, 7.515, 12.011], [1.923, 2.126, 10.951], [8.265, 5.002, 15.329], [8.636, 0.705, 12.662], [9.912, 2.078, 5.786], [6.963, 6.157, 5.73], [6.751, 3.634, 10.414], [0.813, 4.609, 8.993], [3.625, 4.202, 5.831], [1.872, 6.428, 7.231], [1.946, 8.673, 11.862], [7.741, 8.436, 9.152], [3.647, 9.774, 9.96], [5.86, 4.534, 9.438], [0.719, 2.087, 9.878], [3.558, 1.579, 7.6], [3.666, 2.724, 5.142], [1.522, 3.377, 11.93], [5.06, 9.846, 9.136], [1.937, 0.919, 11.998], [4.324, 0.111, 5.526], [2.386, 6.914, 5.747], [5.187, 4.408, 6.199], [7.48, 7.823, 7.633], [5.103, 7.7, 13.616], [4.714, 9.126, 6.071], [2.556, 3.998, 7.055], [10.131, 2.6, 19.678], [7.985, 3.184, 11.332], [8.598, 8.639, 16.016], [1.1, 8.723, 14.258], [6.7, 4.818, 6.576], [1.29, 4.928, 7.467], [5.867, 3.687, 14.912], [8.819, 9.678, 9.012], [6.742, 6.476, 23.497], [1.492, 9.23, 21.737], [8.814, 7.564, 12.304], [1.484, 6.502, 21.545], [3.609, 7.806, 14.268], [10.386, 5.312, 19.831], [8.182, 10.838, 17.967], [4.996, 9.232, 21.725], [4.994, 1.257, 21.54], [6.742, 1.226, 23.493], [2.469, 6.033, 17.691], [3.24, 6.477, 23.491], [10.245, 10.35, 22.034], [8.49, 2.513, 23.13], [5.887, 9.111, 13.742], [8.491, 7.762, 23.127], [1.472, 1.536, 19.421], [1.687, 10.696, 17.848], [3.286, 2.583, 19.554], [4.992, 2.514, 23.124], [4.991, 3.98, 21.734], [5.04, 1.543, 19.447], [6.488, 5.272, 19.954], [10.242, 8.914, 23.562], [5.258, 0.878, 15.128], [6.697, 9.394, 18.182], [6.74, 8.917, 23.549], [5.01, 6.708, 19.407], [4.992, 7.767, 23.118], [6.74, 10.556, 19.921], [6.74, 3.667, 23.558], [2.533, 8.505, 16.639], [1.488, 3.978, 21.734], [10.239, 6.473, 23.497], [8.498, 9.227, 21.736], [6.769, 4.113, 18.367], [10.237, 5.096, 22.027], [10.238, 3.665, 23.554], [3.189, 7.937, 19.608], [6.796, 7.881, 19.56], [3.383, 9.432, 18.263], [3.238, 5.098, 22.027], [6.866, 2.574, 19.728], [3.245, 8.916, 23.548], [1.2, 9.9, 16.019], [10.245, 1.224, 23.506], [3.663, 6.576, 16.17], [0.054, 5.209, 16.896], [3.239, 3.666, 23.554], [3.245, 10.349, 22.023], [8.497, 1.251, 21.549], [4.993, 6.502, 21.541], [9.795, 9.704, 16.125], [1.49, 2.513, 23.126], [3.246, 1.225, 23.491], [0.344, 3.832, 14.478], [3.14, 2.713, 13.948], [5.024, 10.61, 17.984], [3.305, 4.024, 18.021], [6.742, 5.098, 22.028], [8.488, 3.973, 21.734], [1.489, 7.764, 23.126], [5.14, 5.498, 17.793], [8.934, 7.604, 14.826], [8.489, 6.501, 21.545], [1.607, 6.682, 19.438], [3.13, 2.173, 16.728], [4.934, 8.061, 17.683], [1.487, 1.255, 21.545], [3.234, 10.641, 19.919], [6.748, 10.349, 22.023], [8.696, 7.006, 19.382], [1.843, 7.131, 13.34], [10.021, 4.125, 18.286], [10.167, 5.711, 15.078], [10.034, 1.414, 13.067], [1.227, 2.544, 13.633], [7.406, 6.412, 12.816], [5.195, 2.94, 17.846], [10.13, 10.711, 19.913], [3.668, 4.532, 15.982], [8.256, 8.047, 17.502], [3.311, 5.287, 19.882], [1.405, 0.794, 14.627], [0.015, 6.619, 12.832], [6.97, 4.951, 14.118], [7.137, 9.522, 15.903], [8.39, 5.427, 18.262], [4.261, 2.616, 15.416], [7.548, 0.63, 13.841], [10.496, 7.798, 19.188], [8.52, 2.968, 17.864], [1.335, 3.33, 18.177], [1.781, 6.215, 14.94], [5.58, 6.461, 14.609], [0.789, 10.134, 12.897], [8.571, 1.363, 19.424], [9.166, 9.648, 12.374]]}, "run_times": ["melt and quench of 2 cells with the learned potential PET-MAD, 64 runs (170 atoms): 2,147 to 6,907 s each on 4 vCPUs (AMD EPYC, Intel Xeon).", "r²SCAN relaxation, 126 runs (170 atoms): 148 to 974 s each on 16 vCPUs (AMD EPYC, Intel Xeon).", "HSE06 single point, 4 runs (170 atoms): 543 to 800 s each on 16 vCPUs (AMD EPYC, Intel Xeon)."]}